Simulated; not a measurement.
{"formula": "K2Ni(SO4)2·6H2O", "space_group": "P2_1/c", "property": "band gap", "method": {"name": "HSE06, without phonons or spin–orbit coupling", "program": "dft", "known_error": "In our tests on 44 magnetic insulators of 3d metals, HSE06 missed the measured gap, mostly an edge of absorption, by 0.7 eV on average, and was usually too wide."}, "notes": ["The least direct gap is taken within one spin.", "Excitations within a partly filled d shell can absorb light far below this gap.", "Coordinates of k are in the reciprocal axes of the conventional cell.", "The remaining notes are on the crystal's structure and ground state.", "r²SCAN+U can choose the wrong magnetic order, or give one to a crystal that really has none."], "caution": "The crystal's structure or ground state is in some doubt; see the notes after the results.", "structure": {"cell": {"a": 6.13, "b": 12.103, "c": 8.922, "beta": 104.7}, "sites": [["K", "4e", 0.3448, 0.157, 0.6357], ["Ni", "2a", 0, 0, 0], ["H", "4e", 0.0012, 0.6893, 0.6398], ["H", "4e", 0.0728, 0.5992, 0.7691], ["H", "4e", 0.0886, 0.123, 0.2518], ["H", "4e", 0.3182, 0.0863, 0.2174], ["H", "4e", 0.3407, 0.5572, 0.4012], ["H", "4e", 0.3293, 0.6448, 0.5279], ["S", "4e", 0.2768, 0.633, 0.0874], ["O", "4e", 0.0351, 0.1144, 0.8317], ["O", "4e", 0.0536, 0.6713, 0.1047], ["O", "4e", 0.1645, 0.1118, 0.1687], ["O", "4e", 0.2497, 0.5714, 0.9411], ["O", "4e", 0.3016, 0.5664, 0.5005], ["O", "4e", 0.3845, 0.5593, 0.2185], ["O", "4e", 0.4268, 0.7298, 0.0895]], "relaxed_in": "r²SCAN+U (U = 2.4 eV on Ni)", "starting_structure": "a measured one from the Crystallography Open Database"}, "values": {"band_gap_eV": 6.31, "gap_type": "between opposite spins", "valence_top_at": "zone-boundary point k = (0.5, 0, 0)", "conduction_bottom_at": "Γ", "least_direct_gap_eV": 6.47, "least_direct_gap_at": "zone-boundary point k = (0.5, 0, 0)", "sizes_of_the_largest_moments_within_atomic_spheres_μB": {"Ni": 1.74}}, "ground_state": {"method": "r²SCAN+U", "program": "dft", "energy_above_hull_meV_per_atom": 0, "band_gap_eV": 4.94, "magnetic_order": "ferromagnetic", "kind_of_order_is_decided_in_this_method": false}, "notes_on_the_results": {"notes": ["The valence top is in the majority spin, and the conduction bottom in the other.", "The remaining notes are on the crystal's structure and ground state.", "The magnetic order is undecided, since the lowest states are too close to rank with confidence."]}, "run_times": {"this_property": ["HSE06 single point with band energies (62 atoms, 12 k-points, bands at 7 k-points, spin-polarised): 90 s on 32 vCPUs (AMD EPYC)."]}}